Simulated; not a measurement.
{"material": "amorphous SiO₂/largely crystalline HfO₂ with an oxide layer of 75% In and 25% V", "family": "dipole layers between amorphous silica and largely crystalline hafnia", "design": {"dopant": "In", "codopant": "V", "share": 25}, "added_cations_1e14_per_cm2": {"In": 5.44, "V": 1.81}, "method": "Learned potentials made this structure. NEP89 quenched the two films, and PET-MAD relaxed them, and then, with every mass set to 25 u, melted the middle of the stack at 5000 K, held it at 3200 K for 4.5 ps, cooled it to 1400 K in 9 ps and then to 100 K, and relaxed it. r²SCAN at 500 eV (PAW, Γ point, dipole correction) then relaxed it for up to 12 steps, towards 0.12 eV/Å. Atoms tagged 0 stayed where the potentials put them, and those tagged 2 moved as one body. The undoped stacks' and crystalline oxides' values were calculated beforehand in the DFT code, with the same PAW files. A threshold shift is the vacuum step of a blank, which is the same stack with a layer of HfO₂, less this stack's.", "check_against_measurements": "This method missed its check: for six elements, differences between mean shifts were 0.32 V off, where 0.25 was allowed and predicting no change gives 0.44. That supports a large change's direction, and not its size. The other quantities are unchecked. No measured shift was compared for In. No measured shift was compared for V.", "limits": "There is no silicon channel, gate metal or fixed charge, and the layer was put at the interface by hand. The potentials have no explicit long-range electrostatics. PET-MAD's energies favour large dipoles more than r²SCAN's do, so it probably exaggerates differences between layers. The slab's free faces can set its gap. The melt's height is fixed by an assumed volume for each oxide, which the added thickness mostly repeats.", "note": "This is one small glass. Its step scatters from glass to glass by 0.6 to 1.2 V, depending on the layer, so only the mean of many is a prediction. A state's shares are as the DFT code divides it among the atoms, and another division would give other shares.", "zero_of_the_shifts": "The blank only adds HfO₂ to HfO₂, which should shift nothing, yet its vacuum step lies 0.26 ± 0.05 V from that of the stack with no layer, for an unknown cause. So the zero of these shifts is unsure by about that much, and those from the blank were mostly more negative than the measured ones. This layer's mean shift is negative from the blank and positive from the stack with no layer, so the calculation doesn't show which way it moves a threshold.", "threshold_shift_of_all_cells_V": {"mean": -0.093, "standard_error": 0.066, "cells": 123, "mean_from_the_stack_with_no_layer": 0.174}, "r2SCAN": {"vacuum_step_hafnia_less_silica_eV": -0.504, "slab_gap_eV": 2.392, "highest_filled_state_shares": {"O": 0.95, "Si": 0.01, "Hf": 0.03, "V": 0.01, "In": 0.01}, "lowest_empty_state_shares": {"O": 0.28, "Si": 0.0, "Hf": 0.04, "V": 0.66, "In": 0.02}, "threshold_shift_V": -1.055, "largest_force_left_eV_per_angstrom": 0.077, "dopants": {"In": {"effective_coordination_number": 4.86, "oxygen_bond_angstrom": 2.136, "share_of_its_oxygens_on_Si": 0.29, "share_of_its_oxygens_on_Hf": 0.68}, "V": {"effective_coordination_number": 4.11, "oxygen_bond_angstrom": 1.743, "share_of_its_oxygens_on_Si": 0.22, "share_of_its_oxygens_on_Hf": 0.67}}, "Si_O_Si_bridges": 43, "oxygens_on_one_Si": 10, "O_O_bonds": 0}, "structure_from_the_learned_potentials": {"cell_angstrom": [10.5, 10.5, 29.0], "elements": "O O Si O O O O Si Si O O Si O O O Si O O Si Si Si O O Si O O O Si O O Si Si O O O O O Si Si O O O Si Si O O Si O O Si O O O O O O O O O Si O Si Si O O O O Si Si O O Si O Hf O Hf O Hf Hf O O Hf Hf O O O O Hf O O O O O O O Hf O Hf O Hf O Hf O O Hf O O Hf O O O Hf O Hf O O O O O Hf O O O Hf O O O O Hf Hf O Hf Hf Hf O O O Hf O O O O O Hf O V In O O O In O In O V In O O O O O In In O O O", "tags": "0111010001010011100100100000110011000100101011101110101000011010111101111122111211212222112221121111121221112222222211111211121212211212222112221111111111111111111111", "positions_angstrom": [[2.293, 9.936, 7.112], [7.806, 0.643, 9.909], [5.595, 6.28, 12.234], [2.757, 5.608, 10.497], [10.026, 10.475, 7.318], [0.693, 9.92, 12.053], [7.614, 9.796, 6.009], [3.198, 8.731, 6.518], [0.568, 2.601, 8.585], [5.978, 9.17, 10.894], [9.346, 1.275, 5.221], [4.601, 9.901, 11.455], [1.461, 1.271, 8.593], [9.196, 4.045, 5.352], [5.146, 3.029, 15.844], [6.744, 6.359, 9.622], [0.853, 5.608, 12.275], [6.15, 9.936, 8.164], [1.002, 10.329, 8.012], [7.776, 4.534, 11.658], [3.392, 6.002, 7.394], [3.493, 7.612, 7.671], [4.402, 6.353, 13.301], [0.441, 7.893, 5.718], [5.853, 1.203, 6.203], [0.282, 7.858, 7.359], [1.754, 5.787, 7.461], [6.083, 5.442, 6.66], [7.682, 7.658, 9.969], [5.245, 0.818, 10.694], [0.398, 6.431, 8.17], [9.341, 2.633, 6.141], [7.682, 5.14, 10.155], [3.743, 3.167, 10.514], [2.081, 8.043, 5.446], [0.166, 2.857, 7.043], [4.703, 9.292, 6.036], [2.986, 4.255, 9.656], [6.062, 10.117, 6.548], [10.09, 9.16, 5.136], [5.401, 2.03, 13.417], [6.029, 2.026, 8.663], [1.442, 6.348, 11.016], [9.2, 10.286, 5.912], [0.924, 9.448, 9.413], [1.501, 3.743, 9.217], [9.697, 10.318, 12.578], [9.614, 5.577, 7.574], [7.594, 2.29, 15.016], [5.996, 2.012, 14.891], [9.72, 2.496, 9.523], [6.267, 6.156, 8.103], [3.154, 9.949, 10.7], [4.55, 5.86, 6.193], [9.466, 1.242, 11.837], [10.116, 6.56, 5.206], [7.469, 5.895, 5.886], [5.995, 3.833, 6.664], [8.076, 2.392, 7.121], [6.278, 0.564, 9.371], [4.388, 9.408, 12.933], [9.087, 5.544, 5.997], [8.707, 1.821, 10.57], [3.85, 4.76, 8.364], [4.502, 4.441, 18.016], [4.377, 1.808, 19.174], [5.406, 6.409, 10.597], [1.646, 9.348, 10.863], [6.465, 2.39, 7.146], [7.648, 2.913, 11.264], [1.919, 7.844, 11.416], [7.337, 8.401, 11.387], [6.474, 4.283, 20.182], [8.203, 6.495, 19.734], [4.638, 0.442, 21.854], [8.13, 1.704, 23.433], [4.015, 9.76, 17.632], [1.113, 8.49, 19.294], [1.076, 5.204, 19.58], [6.376, 2.855, 23.862], [8.975, 2.987, 17.191], [4.618, 10.398, 19.606], [9.876, 4.29, 22.331], [10.344, 6.937, 19.81], [4.637, 5.692, 21.848], [9.883, 0.414, 23.807], [1.126, 0.447, 21.85], [4.632, 6.952, 23.43], [2.651, 4.801, 15.9], [6.181, 6.88, 19.714], [9.885, 8.105, 23.86], [8.133, 8.42, 22.047], [4.634, 8.419, 22.042], [1.29, 0.075, 18.491], [0.727, 5.231, 17.578], [4.63, 1.704, 23.433], [8.123, 5.283, 18.12], [1.955, 6.666, 16.658], [10.095, 9.723, 20.205], [2.264, 0.263, 16.687], [1.306, 6.988, 14.704], [1.127, 1.705, 23.432], [0.728, 1.551, 16.075], [1.126, 3.171, 22.04], [1.129, 6.955, 23.427], [2.89, 9.468, 20.212], [2.492, 9.694, 15.151], [8.173, 3.334, 19.033], [6.386, 0.414, 23.805], [4.629, 3.166, 22.038], [2.879, 5.662, 23.792], [9.882, 9.542, 22.334], [8.125, 5.698, 21.85], [2.878, 4.285, 22.328], [8.127, 3.17, 22.042], [1.121, 5.695, 21.847], [5.676, 0.485, 15.464], [9.106, 1.588, 19.525], [2.344, 6.869, 18.832], [8.357, 4.73, 16.144], [2.938, 4.667, 20.266], [2.88, 8.102, 23.858], [8.889, 10.353, 16.987], [4.874, 5.457, 19.786], [6.222, 4.71, 12.301], [6.38, 5.662, 23.806], [6.596, 8.535, 16.353], [6.38, 8.104, 23.864], [9.248, 1.317, 15.757], [6.385, 9.537, 22.336], [8.138, 0.447, 21.851], [0.568, 1.276, 19.862], [10.333, 5.763, 13.971], [6.378, 4.289, 22.332], [1.132, 2.966, 19.012], [9.877, 2.856, 23.86], [2.88, 0.413, 23.8], [8.131, 6.952, 23.434], [2.879, 2.854, 23.858], [9.12, 6.596, 15.505], [8.33, 8.144, 18.621], [1.132, 8.422, 22.036], [9.876, 5.663, 23.802], [2.883, 9.538, 22.333], [9.543, 0.063, 14.155], [5.648, 9.813, 16.748], [5.318, 2.785, 11.609], [6.473, 2.666, 18.039], [9.625, 4.425, 20.161], [6.36, 0.084, 18.057], [9.02, 8.291, 16.669], [8.572, 9.238, 12.006], [8.168, 10.144, 19.268], [3.201, 2.01, 16.961], [4.79, 2.788, 17.727], [3.208, 8.099, 14.094], [6.645, 5.177, 15.436], [8.813, 5.068, 12.695], [6.359, 9.723, 20.29], [6.843, 7.31, 12.511], [3.806, 7.153, 15.956], [4.635, 5.259, 15.415], [1.392, 3.388, 16.796], [0.393, 6.506, 9.758], [10.118, 4.174, 15.076], [0.669, 8.257, 17.307]]}, "structure_after_r2SCAN": {"cell_angstrom": [10.5, 10.5, 29.0], "elements": "O O Si O O O O Si Si O O Si O O O Si O O Si Si Si O O Si O O O Si O O Si Si O O O O O Si Si O O O Si Si O O Si O O Si O O O O O O O O O Si O Si Si O O O O Si Si O O Si O Hf O Hf O Hf Hf O O Hf Hf O O O O Hf O O O O O O O Hf O Hf O Hf O Hf O O Hf O O Hf O O O Hf O Hf O O O O O Hf O O O Hf O O O O Hf Hf O Hf Hf Hf O O O Hf O O O O O Hf O V In O O O In O In O V In O O O O O In In O O O", "tags": "0111010001010011100100100000110011000100101011101110101000011010111101111122111211212222112221121111121221112222222211111211121212211212222112221111111111111111111111", "positions_angstrom": [[2.293, 9.936, 7.112], [7.812, 0.619, 9.86], [5.656, 6.244, 12.178], [2.774, 5.713, 10.373], [10.026, 10.475, 7.318], [0.786, 10.004, 11.976], [7.614, 9.796, 6.009], [3.198, 8.731, 6.518], [0.568, 2.601, 8.585], [6.088, 9.189, 10.858], [9.346, 1.275, 5.221], [4.65, 9.813, 11.394], [1.461, 1.271, 8.593], [9.196, 4.045, 5.352], [5.124, 2.824, 15.525], [6.79, 6.339, 9.592], [0.919, 5.372, 12.138], [6.15, 9.936, 8.164], [1.002, 10.329, 8.012], [7.801, 4.47, 11.582], [3.392, 6.002, 7.394], [3.493, 7.612, 7.671], [4.414, 6.253, 13.173], [0.441, 7.893, 5.718], [5.853, 1.203, 6.203], [0.282, 7.858, 7.359], [1.754, 5.787, 7.461], [6.083, 5.442, 6.66], [7.739, 7.625, 9.899], [5.176, 0.765, 10.607], [0.398, 6.431, 8.17], [9.341, 2.633, 6.141], [7.716, 5.103, 10.093], [3.688, 3.226, 10.565], [2.081, 8.043, 5.446], [0.166, 2.857, 7.043], [4.703, 9.292, 6.036], [2.968, 4.287, 9.646], [6.062, 10.117, 6.548], [10.09, 9.16, 5.136], [5.645, 1.766, 13.158], [6.029, 2.026, 8.663], [1.422, 6.303, 10.981], [9.2, 10.286, 5.912], [0.943, 9.416, 9.387], [1.49, 3.755, 9.213], [9.758, 10.266, 12.471], [9.614, 5.577, 7.574], [7.682, 2.276, 14.879], [6.111, 1.857, 14.677], [9.726, 2.482, 9.507], [6.267, 6.156, 8.103], [3.218, 9.76, 10.606], [4.55, 5.86, 6.193], [9.455, 1.208, 11.805], [10.116, 6.56, 5.206], [7.469, 5.895, 5.886], [5.995, 3.833, 6.664], [8.076, 2.392, 7.121], [6.274, 0.547, 9.359], [4.428, 9.258, 12.845], [9.087, 5.544, 5.997], [8.712, 1.782, 10.531], [3.85, 4.76, 8.364], [4.514, 4.2, 17.698], [4.441, 1.55, 18.892], [5.456, 6.405, 10.554], [1.677, 9.293, 10.829], [6.465, 2.39, 7.146], [7.643, 2.87, 11.176], [1.795, 7.799, 11.486], [7.418, 8.36, 11.322], [6.454, 3.92, 19.899], [8.239, 6.19, 19.459], [4.652, 0.1, 21.564], [8.144, 1.361, 23.143], [4.07, 9.553, 17.324], [1.14, 8.206, 19.08], [1.098, 4.897, 19.32], [6.39, 2.512, 23.572], [9.05, 2.715, 17.022], [4.641, 10.124, 19.328], [9.89, 3.947, 22.041], [10.371, 6.629, 19.555], [4.652, 5.349, 21.559], [9.897, 0.071, 23.517], [1.141, 0.105, 21.56], [4.646, 6.609, 23.14], [2.632, 4.585, 15.583], [6.221, 6.536, 19.47], [9.9, 7.762, 23.57], [8.148, 8.077, 21.757], [4.649, 8.076, 21.752], [1.358, -0.192, 18.287], [0.756, 4.983, 17.329], [4.645, 1.362, 23.143], [8.119, 4.958, 17.867], [1.984, 6.435, 16.483], [10.105, 9.412, 19.931], [2.291, 0.026, 16.468], [1.311, 6.817, 14.534], [1.142, 1.362, 23.142], [0.746, 1.28, 15.88], [1.141, 2.829, 21.75], [1.143, 6.612, 23.137], [2.939, 9.143, 19.931], [2.459, 9.512, 14.895], [8.169, 3.036, 18.817], [6.401, 0.071, 23.515], [4.644, 2.823, 21.748], [2.894, 5.32, 23.502], [9.897, 9.199, 22.044], [8.14, 5.355, 21.56], [2.893, 3.942, 22.038], [8.142, 2.828, 21.752], [1.136, 5.352, 21.557], [5.89, 0.321, 15.247], [9.118, 1.293, 19.29], [2.379, 6.586, 18.607], [8.328, 4.393, 15.894], [2.956, 4.331, 19.979], [2.894, 7.759, 23.568], [8.944, 10.087, 16.818], [4.885, 5.149, 19.504], [6.262, 4.668, 12.225], [6.395, 5.32, 23.516], [6.678, 8.322, 16.074], [6.394, 7.761, 23.574], [9.276, 1.105, 15.65], [6.4, 9.195, 22.046], [8.152, 0.104, 21.562], [0.582, 1.019, 19.61], [10.437, 5.478, 13.867], [6.393, 3.946, 22.043], [1.142, 2.679, 18.725], [9.892, 2.513, 23.57], [2.894, 0.07, 23.511], [8.146, 6.609, 23.144], [2.893, 2.511, 23.568], [9.157, 6.274, 15.322], [8.344, 7.833, 18.361], [1.146, 8.079, 21.746], [9.891, 5.321, 23.512], [2.897, 9.195, 22.043], [9.539, -0.114, 14.041], [5.726, 9.593, 16.475], [5.331, 2.753, 11.501], [6.504, 2.417, 17.665], [9.644, 4.112, 19.888], [6.414, -0.169, 17.807], [9.051, 8.019, 16.426], [8.706, 9.151, 11.861], [8.194, 9.836, 19.027], [3.234, 1.777, 16.685], [4.808, 2.526, 17.435], [3.186, 7.897, 13.922], [6.643, 5.016, 15.238], [8.858, 4.951, 12.618], [6.357, 9.395, 19.997], [6.911, 7.272, 12.448], [3.821, 6.957, 15.813], [4.643, 5.056, 15.289], [1.4, 3.158, 16.5], [0.355, 6.504, 9.751], [10.197, 3.843, 14.9], [0.697, 8.009, 17.092]]}, "run_times": ["melt and quench of 2 cells with the learned potential PET-MAD, 64 runs (166 atoms): 2,128 to 5,548 s each on 4 vCPUs (AMD EPYC, Intel Xeon).", "r²SCAN relaxation, 127 runs (166 atoms): 118 to 1,987 s each on 16 vCPUs (AMD EPYC, Intel Xeon).", "HSE06 single point, 4 runs (166 atoms): 522 to 996 s each on 16 vCPUs (AMD EPYC, Intel Xeon)."]}